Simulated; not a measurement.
{"formula": "AuSn3", "space_group": "I4/mmm", "property": "optical response and colour of a metal", "method": {"name": "r²SCAN", "program": "dft", "known_error": "In our tests on 21 metals, its reflectance near 633 nm missed the measured one by 4 percentage points in the median, but by 19 to 28 in copper, TiN and AuAl₂, and in an earlier test by 38 in VN."}, "notes": ["The spectrum is that of independent particles, without local fields or spin–orbit coupling. The free electrons' damping isn't calculated, but taken as 0.1 eV. The transitions between bands are smeared by 0.1 eV, and their lifetimes, which would smooth peaks and dips, are left out.", "A reflectance is a flat surface's at normal incidence, and the colour is that of its mirror reflection in daylight. They and ε are means over polarisations. The film is free-standing and has that mean ε, and the sunlight is AM1.5G. The sphere is far smaller than the wavelength, and a value for a range is a mean over photon energy.", "r²SCAN puts the filled d bands of Au too high, so any transitions from them begin too low, in a true metal by some tenths of an eV.", "The lowest plasmon is taken as the first energy at which ε₁ rises through zero with an ε₂ under 2, or under 5 if that zero is sharp. The strongest peak of energy loss can lie far higher. Over 8 eV ε₁ often grazes zero, so the plasmon can be many eV wide, and another zero could have counted. Its energy hasn't been tested against measurement.", "The remaining notes are on the crystal's structure and ground state.", "r²SCAN puts grey tin, the reference for Sn, about 0.1 eV per atom too far below white tin, the metal (against the real difference in Mehl et al., arXiv:2010.07168). So a metal's formation energy can be about 0.1 eV too high for each Sn atom, as our fit to measured intermetallics also finds, with a wide scatter. That changes its energy above the hull only where elemental Sn is a competing phase."], "values": {"unscreened_plasma_energy_of_free_electrons_eV": 7.9, "least_unscreened_plasma_energy_over_polarisations_eV": 4.02, "polarisation_of_plasmon_and_onset": "across c", "lowest_plasmon_eV": 11.93, "interband_onset_eV": null, "reflectance_percent": {"450 nm": 84, "550 nm": 85, "633 nm": 84, "650 nm": 83}, "permittivity_at_633_nm": {"ε1": -38, "ε2": 31}, "interband_ε2": {"0.5 eV": 50, "0.75 eV": 40, "1 eV": 52, "1.25 eV": 58, "1.5 eV": 48, "2 eV": 28, "3 eV": 6.8, "5 eV": 3.7}, "plasmonic_quality_−ε1/ε2_at_633_nm": 1.2, "colour_CIELAB": {"L*": 94, "a*": -1, "b*": 0, "C*": 1}, "sunlight_absorbed_by_an_opaque_piece_percent": 18, "daylight_through_a_10_nm_film_percent": 12, "width_of_hyperbolic_range_eV": 0.0, "absorption_of_a_small_sphere_in_water_um2_per_um3": {"400 to 700 nm": 5.7, "700 to 1350 nm": 1.8}, "mean_interband_ε2_from_800_to_2500_nm": 50}, "structure": {"cell": {"a": 4.069, "c": 12.462}, "sites": [["Au", "2a", 0, 0, 0], ["Sn", "2b", 0, 0, 0.5], ["Sn", "4e", 0, 0, 0.2164]], "relaxed_in": "r²SCAN", "starting_structure": "a calculated one from the Alexandria database"}, "ground_state": {"method": "r²SCAN", "program": "dft", "energy_above_hull_meV_per_atom": 83, "magnetic_order": "none"}, "notes_on_the_results": {"notes": ["The free electrons' plasma energy is 7.90 eV (9.2 across c and 4.0 along c). The plasmon is given for light polarised across c, where the crystal conducts best. With the transitions between bands, the lowest plasmon lies at 11.93 eV, where that polarisation's ε₁ rises through zero and ε₂, with the free electrons' part, is 0.62.", "Up to 8 eV, the mean ε₂ of the transitions between bands has local peaks of 58 at 1.2 eV and 4.0 at 5.2 eV. For light polarised across c, the ε₂ of the transitions between bands is already over 1 at 0.3 eV, the lowest energy that is looked at, so no onset is given. A clear window, in which it stays under 1 just above the plasmon, is looked for only where the plasmon lies under 5 eV.", "At 633 nm, depending on the polarisation, it reflects 87% across c and 79% along c, a contrast of 8 points.", "The absorption of a small sphere of it in water has no strong, clear peak between 0.5 and 5 eV, but rises to 145 μm² per μm³ by 5 eV. The sphere's plasmon needs ε₁ near −3.5 and a small ε₂.", "From 0.43 eV to 1.31 eV, ε₁ is negative for one polarisation and positive for another, and that is the widest of several such stretches. But to count as hyperbolic it has to be larger in size than ε₂ in both, and no such range is 0.05 eV wide. Within that stretch it comes nearest at 0.88 eV, where ε is −82 + 52i across c and 38 + 62i along c."]}, "run_times": {"this_property": ["r²SCAN single point with independent-particle optics (4 atoms, 576 k-points, 63 bands, k·p interpolation between the k-points): 35 s on 4 vCPUs (Intel Xeon)."]}}